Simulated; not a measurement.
{"formula": "SrPbBr2F2", "space_group": "P4mm", "property": "spin–orbit splittings at the band edges", "method": {"name": "r²SCAN with spin–orbit coupling", "program": "dft", "known_error": "In our tests on 11 semiconductors with no atom heavier than tellurium, r²SCAN's split-off energies were typically 5% under the measured ones (in Carrier and Wei, arXiv:cond-mat/0403409), while its gaps are usually too narrow, and its spin splittings have had only one test against measurement (Sakano et al., arXiv:1205.3005)."}, "notes": ["The bands, and so the gap, were made self-consistent with spin–orbit coupling, with no atom moved.", "Coordinates of k are in the reciprocal axes of the conventional cell.", "The remaining notes are on the crystal's structure and ground state.", "Without spin–orbit coupling, the gap in r²SCAN of a halide of Tl or Pb is typically about 10% too narrow.", "With spin–orbit coupling a gap in r²SCAN is usually too narrow, so it needn't be nearer the real one than the gap without."], "structure": {"cell": {"a": 4.204, "c": 7.543}, "sites": [["Sr", "1a", 0, 0, 0], ["Pb", "1b", 0.5, 0.5, 0.373], ["Br", "1a", 0, 0, 0.5296], ["Br", "1b", 0.5, 0.5, 0.8322], ["F", "2c", 0.5, 0, 0.1784]], "relaxed_in": "r²SCAN", "starting_structure": "a calculated one from the Open Quantum Materials Database"}, "values": {"r²SCAN_gap_without_the_coupling_eV": 3.76, "r²SCAN_gap_with_the_coupling_eV": 3.26, "valence_top_at": "near k = (0.12, 0.04, 0.5)", "conduction_bottom_at": "near k = (0.02, 0.02, 0.5)", "valence_spin_splitting_meV": 150, "conduction_spin_splitting_meV": 44, "conduction_spin_splitting_coefficient_α_eV_Å": 0.51}, "ground_state": {"method": "r²SCAN", "program": "dft", "energy_above_hull_meV_per_atom": 30, "magnetic_order": "none"}, "notes_on_the_results": {"notes": ["Without the coupling, neither edge is a threefold level that lies clear of the other bands, so no split-off energy is given.", "Spins at the valence edge: the band's two branches lie 150 meV apart. The edge lies 0.197 Å⁻¹ from Z, where time reversal makes them meet, and 92 meV higher than the band there. The mean of the two branches is higher at the edge too, and without the coupling the edge already lies 0.19 Å⁻¹ from Z. So it has been moved by something besides the splitting, and no linear coefficient describes it. Close to Z the band's branches part by 2αk, with α of 0.66 eV Å across [0 0 1] and next to nothing along it, which doesn't count as the edge's.", "Spins at the conduction edge: the band's two branches lie 44 meV apart. The edge lies 0.044 Å⁻¹ from Z, where time reversal makes them meet, and 10 meV lower than the band there. Near Z they part by 2αk, with a linear coefficient α of 0.51 eV Å across [0 0 1] and next to nothing along it. The spins circle round the point at right angles to k, in Rashba's pattern. Their component along any one axis makes up at most 50% of their squared length, with each direction of k weighted by its splitting squared. Rashba's pattern makes up 100% of the spins' squared length, with the same weights."]}, "run_times": {"this_property": ["r²SCAN+SOC single point with band energies (6 atoms, 64 k-points, with a search for the band edges over many further k-points): 12 s on 16 vCPUs (Intel Xeon)."]}}